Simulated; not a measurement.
{"formula": "SnS", "space_group": "Pnma", "property": "Raman spectrum", "method": {"name": "harmonic modes at Γ, from force constants by displacements in r²SCAN+rVV10, and Born charges and Raman tensors by perturbation theory in r²SCAN, with Placzek's formula for a powder's areas at 532 nm and 300 K, off resonance", "program": "The DFT code, with our own scripts for the modes, their symmetries and their areas", "known_error": "In our tests on 40 insulators, half of 110 measured Raman lines were met within 1.4%, and nine in ten within 7%; the line of largest area was the one that is measured strongest in 8 of 10 crystals (whose spectra we took from memory), and no efficiency was set against a measured one."}, "notes": ["Strongest means of largest area. Widths aren't calculated, and a narrow line may stand taller.", "The values leave out spin–orbit coupling."], "caution": "Some of these results are doubtful; see the notes after them.", "values": {"lines_allowed_by_symmetry": 12, "strongest_line_cm-1": 205, "strongest_line_percent_of_area": 57, "strongest_line_efficiency_1e-9_per_cm_per_sr": 42000, "total_efficiency_1e-9_per_cm_per_sr": 74000, "lines": [{"frequency_cm-1": 42, "symmetry": "Ag", "area_percent_of_strongest": null, "kinetic_energy_and_motion": "Sn 86%"}, {"frequency_cm-1": 58, "symmetry": "B2g", "area_percent_of_strongest": 2, "kinetic_energy_and_motion": "Sn 82%, S 18%"}, {"frequency_cm-1": 71, "symmetry": "B1g", "area_percent_of_strongest": 20, "kinetic_energy_and_motion": "Sn 95%"}, {"frequency_cm-1": 95, "symmetry": "Ag", "area_percent_of_strongest": 19, "kinetic_energy_and_motion": "Sn 83%, S 17%"}, {"frequency_cm-1": 183, "symmetry": "B3g", "area_percent_of_strongest": 29, "kinetic_energy_and_motion": "S 84%, Sn 16%; stretches Sn–S"}, {"frequency_cm-1": 205, "symmetry": "Ag", "area_percent_of_strongest": 100, "kinetic_energy_and_motion": "S 76%, Sn 24%"}, {"frequency_cm-1": 233, "symmetry": "Ag", "area_percent_of_strongest": 3, "kinetic_energy_and_motion": "S 94%; stretches Sn–S"}, {"frequency_cm-1": 292, "symmetry": "B2g", "area_percent_of_strongest": "<1", "kinetic_energy_and_motion": "S 82%, Sn 18%; stretches Sn–S"}], "other_lines_cm-1": [49, 92, 216, 238], "optical_modes_by_where_symmetry_allows_them": {"Raman": "4Ag + 2B1g + 4B2g + 2B3g", "infrared": "3B1u + B2u + 3B3u", "neither Raman nor infrared": "2Au"}, "mean_electronic_permittivity": 12.46}, "measured": ["Measured: electronic permittivity 14 (single crystal, along c, 300 K, oscillator fit to polarised far-infrared reflectivity).", "Measured: electronic permittivity 19 (single crystal, along b, 300 K, oscillator fit to polarised far-infrared reflectivity)."], "structure": {"cell": {"a": 11.177, "b": 3.956, "c": 4.444}, "sites": [["Sn", "4c", 0.1186, 0.25, 0.1289], ["S", "4c", 0.3501, 0.25, 0.0154]], "relaxed_in": "r²SCAN+rVV10", "starting_structure": "a measured one from the Crystallography Open Database"}, "ground_state": {"method": "r²SCAN+rVV10", "program": "dft", "energy_above_hull_meV_per_atom": 0, "magnetic_order": "none"}, "notes_on_the_results": {"notes": ["Of the 12 lines, 8 are described in full. What is described has about 98% of the area, and takes in every line above 50 cm⁻¹ that has 3% of the strongest one's area or more.", "Its lines under 50 cm⁻¹ aren't counted among the strongest, in the shares or in the efficiencies. They lie close to the laser's own line, and their areas go nearly as the inverse square of an unsure frequency. As calculated, and in percent of the strongest line above 50 cm⁻¹, those areas are 16 at 42 and 9 at 49 cm⁻¹.", "This crystal's measured lines, matched by symmetry and order, are from Ahmed (arXiv:2609.28671; at 300 K).", "With a least direct gap of only 1.26 eV in r²SCAN+rVV10, the Raman strengths are rough, and in our test a gap of 1.2 eV gave ZnO the wrong strongest line. They grow fast as a gap narrows, so any error in the gap shows in them, and a laser of 2.33 eV that is near the real gap, or above it, gives other strengths, by resonance.", "A separate calculation of its harmonic spectrum, by frozen waves, found no imaginary mode at its own wavevectors.", "The remaining notes are on the crystal's structure and ground state.", "At its size, the gap in r²SCAN+rVV10 is typically 20 to 40% too narrow, by our tests, and can be under half the real one."]}, "run_times": {"this_property": ["r²SCAN+rVV10 finite-difference Γ-point phonons with their ground state (8 atoms, 120 k-points): 2.0 min on 16 vCPUs (Intel Xeon).", "r²SCAN DFPT permittivity and Born charges with their ground state (8 atoms, 120 k-points, 1,024-point k-mesh for the field's response in a reduced basis): 3.4 min on 16 vCPUs (AMD EPYC).", "r²SCAN DFPT Raman tensors and χ⁽²⁾ with their ground state (8 atoms, 60 k-points, 1,008-point k-mesh for the field's response in a reduced basis): 37 min on 16 vCPUs (AMD EPYC).", "Together these used 11 vCPU-hours."]}}